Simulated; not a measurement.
{"formula": "Hg2InBr", "space_group": "Cmcm", "property": "plasma frequency and Fermi velocity", "method": {"name": "r²SCAN+rVV10", "program": "The DFT code and BoltzTraP2 26.3.1", "known_error": "In our tests on 28 metals, its plasma frequencies missed the measured ones by 13% in the median and were mostly too high, most of all in the magnets Fe and FeSn, at 1.7 and 2.6 times the measured."}, "notes": ["BoltzTraP2 interpolated the bands from 2775 irreducible k-points. The sums over the Fermi surface are at 300 K, without spin–orbit coupling. The plasma frequency is Drude's, unscreened. All electrons are taken to have one mean free path λ, which isn't calculated. Correlations that make electrons heavier are left out."], "structure": {"cell": {"a": 4.527, "b": 23.018, "c": 4.341}, "sites": [["Hg", "4c", 0, 0.0574, 0.25], ["Hg", "4c", 0, 0.4416, 0.25], ["In", "4c", 0, 0.8303, 0.25], ["Br", "4c", 0, 0.6996, 0.25]], "relaxed_in": "r²SCAN+rVV10", "starting_structure": "a calculated one from the Alexandria database"}, "values": {"plasma_frequency_eV": 2.66, "rms_fermi_velocity_1e5_m_per_s": 8.39, "resistivity_times_mean_free_path_1e-16_ohm_m2": 62.9, "lowest_plasma_frequency_eV": 1.21, "highest_plasma_frequency_eV": 3.23, "resistivity_times_mean_free_path_along_best_axis_1e-16_ohm_m2": 46.0, "resistivity_times_mean_free_path_along_worst_axis_1e-16_ohm_m2": 187}, "ground_state": {"method": "r²SCAN+rVV10", "program": "dft", "energy_above_hull_meV_per_atom": 21, "magnetic_order": "none"}, "notes_on_the_results": {"notes": ["The plasma frequency is 3.23 eV along a, 3.05 along c and 1.21 along b, with a root mean square of 2.66. On their own k-mesh, these sums have 0.11 states per eV and atom at the Fermi level.", "The resistivity times λ is 46.0 × 10⁻¹⁶ Ω m² along a, 48.6 along c and 187 along b, with a harmonic mean of 62.9."]}, "run_times": {"this_property": ["r²SCAN+rVV10 single point with band energies, 10 runs (8 atoms, 243 k-points): from 5 s (bands at 70 k-points) to 25 s (bands at 1,387 k-points) on 16 vCPUs (AMD EPYC), summing to 1.8 min.", "BoltzTraP2, band interpolation and Boltzmann transport, 5 runs (8 atoms, 6 bands): from 4 s (70 irreducible k-points) to 46 s (2,775 irreducible k-points) on 4 vCPUs (Intel Xeon), summing to 69 s.", "Together these used 33 vCPU-minutes."]}}